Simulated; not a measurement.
{"formula": "NaZn(CO3)(OH)", "space_group": "Pc", "property": "elastic stiffness", "method": {"name": "r²SCAN, from the stresses under strains of about 1% with the atoms relaxed, at 0 K", "program": "dft", "known_error": "In our tests of r²SCAN on semiconductors and insulators without moments, the bulk modulus was typically 6% from the measured one (167 crystals), and the shear modulus 4%, mostly too high (57)."}, "notes": ["The constants are the independent ones, in Voigt's notation, with x along a and y in the plane of a and b.", "The first three moduli are a polycrystal's, as Hill's means of Reuss's and Voigt's bounds, and they give the sound speeds and the Debye temperature. The hydrostatic bulk modulus is a single crystal's, in the limit of zero pressure. The minimum conductivity is Cahill's estimate of what vibrations alone would carry in the same solid fully disordered, at high temperature, and isn't the crystal's.", "An elastically stable crystal can still have unstable vibrations.", "The remaining notes are on the crystal's structure and ground state.", "The gap in r²SCAN is typically 20 to 30% too narrow, by our tests."], "values": {"bulk_modulus_GPa": 57.9, "shear_modulus_GPa": 20.8, "young_modulus_GPa": 55.7, "poisson_ratio": 0.34, "elastically_stable": true, "elastic_constants_GPa": {"C11": 96.9, "C12": 40.1, "C13": 32.0, "C22": 86.1, "C23": 45.4, "C33": 103, "C44": 26.6, "C55": 12.2, "C66": 17.8, "C15": -1.2, "C25": 0.8, "C35": -0.8, "C46": 7.2}, "density_g_per_cm3": 3.28, "hydrostatic_bulk_modulus_GPa": 57.8, "bulk_modulus_bounds_GPa": [57.8, 57.9], "shear_modulus_bounds_GPa": [19.0, 22.6], "universal_anisotropy_index": 0.94, "bulk_over_shear_modulus": 2.78, "young_moduli_along_x_y_z_GPa": [76.6, 58.2, 77.8], "linear_compressibilities_along_x_y_z_per_TPa": [6.13, 6.05, 5.13], "longitudinal_sound_speed_km_per_s": 5.11, "transverse_sound_speed_km_per_s": 2.52, "mean_sound_speed_km_per_s": 2.83, "debye_temperature_K": 385, "minimum_lattice_thermal_conductivity_W_per_m_K": 1.2}, "structure": {"cell": {"a": 3.36, "b": 5.452, "c": 9.245, "beta": 98.29}, "sites": [["Na", "2a", 0, 0.1647, 0], ["Zn", "2a", 0.4215, 0.3421, 0.3855], ["H", "2a", 0.8173, 0.0871, 0.2593], ["C", "2a", 0.4619, 0.2862, 0.6756], ["O", "2a", 0.3901, 0.4725, 0.5891], ["O", "2a", 0.4553, 0.313, 0.8143], ["O", "2a", 0.5397, 0.0774, 0.6235], ["O", "2a", 0.907, 0.1859, 0.3466]], "relaxed_in": "r²SCAN", "starting_structure": "a calculated one from the Open Quantum Materials Database"}, "ground_state": {"method": "r²SCAN", "program": "dft", "energy_above_hull_meV_per_atom": 0, "magnetic_order": "none"}, "run_times": {"this_property": ["r²SCAN relaxation in a fixed cell for the elastic constants, 9 runs (16 atoms, 112 k-points): from 12 s (6 steps) to 24 s (7 steps) on 16 vCPUs (AMD EPYC), summing to 2.7 min."]}}